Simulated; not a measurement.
{"formula": "C12H32Au2Cl8N2O6", "space_group": "P-1", "property": "Bader charges", "method": {"name": "r²SCAN+rVV10, with Bader's analysis of the density", "program": "our DFT code", "known_error": "In our tests on over 100 crystals, our DFT code's and VASP's mean charges of an element differed by 0.01 e in the median, and by about 0.3 e at most, in perchlorates, where our DFT code's match a calculation with all the electrons."}, "notes": ["Sites are numbered by element in the order of the structure's list, and are given only where an element's atoms differ by 0.05 e or more.", "A Bader charge is not an oxidation state: in a salt it's usually smaller, and in an alloy it also counts how the atoms share the space.", "Our own script averages the atoms' charges, and gives any maximum of the density on a bond between two like atoms of a non-metal or metalloid to those atoms.", "The values leave out spin–orbit coupling."], "caution": "The crystal's structure or ground state is in some doubt; see the notes after the results.", "structure": {"cell": {"a": 7.922, "b": 8.387, "c": 11.067, "alpha": 71.86, "beta": 76.39, "gamma": 74.25}, "sites": [["N", "2i", 0.1206, 0.477, 0.2413], ["H", "2i", 0.0612, 0.1626, 0.3734], ["H", "2i", 0.045, 0.5306, 0.3165], ["H", "2i", 0.1034, 0.3211, 0.13], ["H", "2i", 0.0955, 0.5308, 0.8328], ["H", "2i", 0.0916, 0.8454, 0.7175], ["H", "2i", 0.1181, 0.8492, 0.4314], ["H", "2i", 0.14, 0.5801, 0.1634], ["H", "2i", 0.1785, 0.4327, 0.529], ["H", "2i", 0.1865, 0.2564, 0.6306], ["H", "2i", 0.2822, 0.8973, 0.494], ["H", "2i", 0.2799, 0.2731, 0.3581], ["H", "2i", 0.3657, 0.3187, 0.1905], ["H", "2i", 0.4145, 0.7785, 0.3056], ["H", "2i", 0.427, 0.5905, 0.1971], ["H", "2i", 0.4986, 0.6386, 0.4458], ["H", "2i", 0.4616, 0.5887, 0.6934], ["Au", "2i", 0.2728, 0.9502, 0.9302], ["C", "2i", 0.0181, 0.3774, 0.2058], ["C", "2i", 0.0458, 0.7595, 0.6813], ["C", "2i", 0.2346, 0.7934, 0.4804], ["C", "2i", 0.2994, 0.3752, 0.2703], ["C", "2i", 0.3788, 0.6938, 0.4005], ["C", "2i", 0.4074, 0.4879, 0.2857], ["O", "2i", 0.106, 0.3506, 0.5822], ["O", "2i", 0.1867, 0.6783, 0.6007], ["O", "2i", 0.31, 0.5606, 0.3882], ["Cl", "2i", 0.153, 0.9144, 0.1446], ["Cl", "2i", 0.2768, 0.6675, 0.9496], ["Cl", "2i", 0.2875, 0.2258, 0.9131], ["Cl", "2i", 0.3761, 0.9897, 0.7117]], "relaxed_in": "r²SCAN+rVV10", "starting_structure": "a measured one from the Crystallography Open Database"}, "values": {"mean_charges_e": {"N": -1.11, "H": 0.18, "Au": 0.85, "C": 0.43, "O": -1.16, "Cl": -0.42}, "charges_of_unlike_sites_e": {"H1": 0.02, "H2": 0.53, "H3": 0.08, "H4": 0.09, "H5": 0.06, "H6": 0.03, "H7": 0.46, "H8": 0.63, "H9": 0.59, "H10": 0.02, "H11": 0.06, "H12": 0.08, "H13": 0.07, "H14": 0.05, "H15": 0.03, "H16": 0.07, "C1": 0.27, "C2": 0.52, "C3": 0.51, "C4": 0.29, "C5": 0.49, "C6": 0.5, "O1": -1.22, "O2": -1.13, "O3": -1.14}, "mean_basin_volumes_Å3": {"N": 10.4, "H": 5.3, "Au": 21.2, "C": 7.4, "O": 14.8, "Cl": 30.7}}, "ground_state": {"method": "r²SCAN+rVV10", "program": "our DFT code", "energy_above_hull_meV_per_atom": 180, "magnetic_order": "none"}, "notes_on_the_results": {"notes": ["The remaining notes are on the crystal's structure and ground state.", "In our tests on crystals of molecules, so narrow a gap in r²SCAN+rVV10 was typically 25 to 40% narrower than HSE06's."]}, "run_times": {"this_property": ["Our DFT code, r²SCAN+rVV10 single point with Bader charges (62 atoms, 60 k-points): 37 s on 16 vCPUs (AMD EPYC)."]}}